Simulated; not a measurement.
{"formula": "ZnGeP2", "space_group": "I-42d", "property": "point defect", "of": {"defect": "Sb on Ge's site"}, "method": {"name": "r²SCAN supercell at one k-point, searched from several starting structures in PBEsol, corrected for its size, and set against HSE06's band edges", "program": "VASP 6.6.1, with our DFT code for the band edges and the permittivity, and pydefect 0.10.1 for the correction", "known_error": "Twenty donors' levels were 0.15 eV from measured ones on average, but the seven deeper than 0.1 eV were 0.4 off and the worst 1.4; formation energies were 0.5 eV off for Schottky and Frenkel pairs, nearly all in halides, and a like calculation of neutral oxygen vacancies was 0.8 eV off."}, "notes": ["Charges from +1 to −1 were calculated, in a supercell of 48 atoms whose images lie 10.1 Å apart. There, at one mean-value k-point, away from Γ, VASP relaxed nine defect structures with PBEsol, and then, with r²SCAN, the best at each charge that the defect held. A relaxation stops, often at its first step in the second functional, once it is predicted to gain under 4 meV more in the first or 8 meV in the second, and that gain is counted. One that runs out of steps may have up to 50 meV left. The size correction (after Kumagai and Oba) uses a static permittivity of 12.1 to 12.4 by axis.", "Only the nearest neighbours are listed, so longer bonds may be left out.", "The remaining notes are on the crystal's structure and ground state.", "The gap in r²SCAN is typically 20 to 30% too narrow, by our tests."], "caution": "Some of these results are doubtful; see the notes after them.", "structure": {"cell": {"a": 5.447, "c": 10.73}, "sites": [["Zn", "4a", 0, 0, 0], ["Ge", "4b", 0, 0, 0.5], ["P", "8d", 0.2542, 0.25, 0.125]], "relaxed_in": "r²SCAN", "starting_structure": "a measured one from the Crystallography Open Database"}, "values": {"host_band_gap_eV": 1.89, "stable_charges": [1, 0, -1], "transition_levels": [{"charges": "+1/0", "above_valence_band_eV": 1.43, "below_conduction_band_eV": 0.46}, {"charges": "0/-1", "above_valence_band_eV": 1.71, "below_conduction_band_eV": 0.18}], "formation_energy_with_fermi_level_at_valence_band_top_eV": {"+1": 0.36, "0": 1.79, "-1": 3.5}, "formation_energy_with_fermi_level_in_mid_gap_eV": 1.3, "growth_for_these_energies": {"favours_the_defect": "most", "chemical_potentials_from_elements_at_0_K_eV": {"Sb": 0.0, "Ge": -0.17}, "in_equilibrium_with": ["elemental Sb", "solid ZnP₂ from the Materials Project"]}, "unpaired_electrons": {"+1": 0, "0": 1, "-1": 0}, "capture_of_a_carrier": {"charge_before": 0, "captures": "hole", "zero_phonon_line_eV": 1.43, "relaxation_energy_eV": 0.32, "mean_phonon_energy_meV": 30, "huang_rhys_factor": 10.5, "classical_barrier_to_nonradiative_capture_eV": 0.97, "emission_peak_if_radiative_eV": 1.11, "emission_width_at_300_K_eV": 0.32}}, "ground_state": {"method": "r²SCAN", "program": "our DFT code", "energy_above_hull_meV_per_atom": 0, "magnetic_order": "none"}, "notes_on_the_results": {"notes": ["Aligned by the mean electrostatic potential, HSE06's valence-band top lies 0.29 eV below r²SCAN's, and its conduction-band bottom 0.16 eV above r²SCAN's, whose gap is 1.45 eV with the supercell's settings. Unless it is said below, a deep level stays put while those edges move, so its depth changes by that edge's shift.", "At a charge of +1, it has 4 P at 2.48 Å, where Ge had 4 P at 2.33 Å. At a charge of 0, with one unpaired electron and 66% of the atoms' spin on two P and one Sb, it has 4 P at 2.53 to 2.60 Å, where Ge had 4 P at 2.33 Å. At a charge of −1, it has 4 P at 2.55 to 2.65 Å, where Ge had 4 P at 2.33 Å, and lies 0.4 Å off the site.", "At a charge of 0 the defect can capture a hole from the valence-band top, which frees 1.43 eV. The atoms then move, by 3.0 amu^½ Å in mass-weighted distance, and give 0.32 eV to phonons, so the emission peaks at 1.11 eV. By the forces that set off that motion, the phonons' mean energy is 30 meV, and so the Huang–Rhys factor is 10. That makes the band 0.23 eV wide at half its height in the cold, and 0.32 eV at 300 K. The two states' parabolas cross 0.97 eV up, which is the classical barrier to capture without light. Any error in HSE06's gap passes into these energies. Stiff modes rule the phonons' mean energy, so the Huang–Rhys factor is a lower bound. In our tests in GaN, this method's emission peaks were 0.15 to 0.9 eV too low.", "These further numbers aren't settled. At a charge of 0 the search for a trapped electron found one that is bound by 0.47 eV, but only 22% of it lies on its leading atom. The distortion that traps the electron costs 0.24 eV, so that its light would peak at 1.18 eV.", "The remaining notes are on the crystal's structure and ground state.", "Learned potentials relaxed some other structures of this formula and put them higher, and DFT didn't calculate them, so one may still be lower."]}, "run_times": {"this_property": ["Our DFT code, r²SCAN single point (8 atoms, 75 k-points): 3 s on 4 vCPUs (AMD EPYC).", "Our DFT code, HSE06 single point with band energies (8 atoms, 5×5×5 k-mesh, bands at 3 k-points): 34 s on 16 vCPUs (AMD EPYC).", "Our DFT code, r²SCAN single point with band energies (8 atoms, 147 k-points, bands at 4 k-points): 4 s on 4 vCPUs (AMD EPYC).", "Our DFT code, r²SCAN DFPT Γ-point phonons, permittivity and Born charges with their ground state (8 atoms, 5×5×5 k-mesh, 6×6×6 k-mesh for the field's response in a reduced basis): 2.2 min on 16 vCPUs (Intel Xeon).", "pydefect, finite-size charge corrections, 13 runs: 2 s each on 4 vCPUs (Intel Xeon), summing to 26 s.", "Its runs, timed or not, include those on the perfect crystal, and any on an element, but not those behind its hull of competing phases."]}}